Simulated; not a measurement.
{"formula": "Sc5Sn3Se", "space_group": "P6_3/mcm", "property": "Mössbauer parameters", "of": {"nucleus": "119Sn"}, "method": {"name": "r²SCAN", "program": "dft", "known_error": "In our tests its isomer shifts missed 27 measured ones by 0.12 mm/s on average, and its splittings were typically a quarter off, and too large for tin(II)."}, "notes": ["The parameters are for atoms at rest. Velocities are for the γ ray of 23.87 keV. The splitting has the sign of eQVzz, for the excited level's tabulated quadrupole moment Q of −132 mb (Stone, IAEA, INDC(NDS)-0833, 2021).", "The isomer shift is against CaSnO₃ or SnO₂, from the density at the nucleus by a straight line that is fitted to the measured shifts of 27 sites. How well it ranks similar crystals hasn't been tested.", "Spin–orbit coupling is left out, which can move the gradients at and beside Sn. In our tests it moved some heavy elements' by next to nothing, and Bi's in Bi₂Se₃ by over half."], "values": {"sites": {"Sn": {"isomer_shift_mm_per_s": 1.82, "quadrupole_splitting_mm_per_s": -1.02, "Vzz_1e21_V_per_m2": 12.3, "asymmetry": 0.06, "Vzz_axis": "along c"}}}, "structure": {"cell": {"a": 8.566, "c": 6.342}, "sites": [["Sc", "4d", "1/3", "2/3", 0], ["Sc", "6g", 0.2517, 0, 0.25], ["Sn", "6g", 0.6012, 0, 0.25], ["Se", "2b", 0, 0, 0]], "relaxed_in": "r²SCAN", "starting_structure": "a guess, made by putting other elements into another crystal's structure, and relaxing or resizing it with learned potentials"}, "ground_state": {"method": "r²SCAN", "program": "dft", "energy_above_hull_meV_per_atom": 0, "magnetic_order": "none"}, "notes_on_the_results": {"notes": ["By Löwdin's projections, Sn's valence shell holds 1.45 s and 3.43 p electrons, of which the p orbital along the axis of Vzz holds 1.06 electrons, and the two across it 1.19 each on average. These counts move charge from anions to cations, so they compare only between sites with like neighbours, and to about 0.03 electron. In our tests an imbalance of under 0.2 electron followed the gradient poorly. In a few test crystals an s electron was worth about +3.6 mm/s of shift, and a p electron −0.4."]}, "run_times": {"this_property": ["r²SCAN single point with electric field gradients, 2 runs (18 atoms): 13 s (288 k-points) and 20 s (640 k-points) on 16 vCPUs (AMD EPYC).", "r²SCAN single point (18 atoms, 288 k-points, spin-polarised): 87 s on 16 vCPUs (AMD EPYC).", "Together these used 32 vCPU-minutes."]}}